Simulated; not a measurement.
{"step": "Si–O + H₂ → Si–H + H–O", "site": "one of the stack's own Si–O bonds", "place": "1.4 Å into the amorphous SiO₂ from interface 1, the Si face, (0001), of 4H-SiC under SiO₂", "stack": "SiO₂ on the polar faces of 4H-SiC (model 4)", "series": ["the reactions of one bond (at Si208–O248, one of the stack's own Si–O bonds) in a stack of SiO₂ on the polar faces of 4H-SiC (model 4), by the reagent"], "model": "The clean cell has 280 atoms and is 11.1 × 11.1 Å in the plane. It repeats 15 Å of 4H-SiC and 11 Å of amorphous SiO₂, with no vacuum. In the plane the 4H-SiC has r²SCAN's lattice constant (a = 3.078 Å). The film is one small, fully bonded network of about 2.3 g/cm³, which stands in for the glass. Interface 1 has 11 Si–O bonds to the film, with one C adatom on a hollow between three Si (the H3 site) and one C atom on a Si site of the top plane. Interface 2 has six C–Si and three C–O bonds to the film. The cell is one of 48 networks that were annealed by switching bonds under a model of springs, with eight H atoms on chosen sorts of site. The learned potential PET-MAD relaxed the lowest, and r²SCAN chose among eight for a low energy, a clean gap, a small field in the channel and a usual density. The cell was aged until 47 anneals and pushes with PET-MAD proposed nothing that r²SCAN put 0.01 eV lower. r²SCAN then relaxed its atoms and its period. A real interface has many local structures, and this is only one.", "method": "Plane-wave PAW DFT in our DFT code, with waves that fade out about a cutoff of 510 eV and end at 561, the one k-point (¼, ¼, ¼) and 0.01 eV of Gaussian smearing. A model of springs sketched routes for this step, with its possible partners and the sides from which they meet. PET-MAD and another learned potential followed those, and proposed 2 routes. The meta-GGA r²SCAN took a single point at each one's top, and relaxed the ends of each, with all atoms free in a fixed lattice. It ran a climbing-image nudged elastic band of five inner images on 1 of them. That path dipped under an end, so it was run again from the dip. The screened hybrid HSE06 then relaxed that route's ends and band again. The values in the double range-separated hybrid HISS are single points on HSE06's structures. The values in r²SCAN+rVV10 and the GGA RPBE are single points on r²SCAN's structures. The periodic images of each stage's fitted dipole are removed by this study's own model of layered dielectrics. Every functional's start, top and end were solved with a search for lower electronic states. This is one step at one site of one model, and another mechanism can be lower. The energies have no vibrations, tunnelling or temperature.", "known_errors": "Against 10 measured activation energies of H₂'s reaction with dangling bonds and of the H's loss, with zero-point terms, HSE06 was 0.35 eV off on average (16% of their size). That missed our marks, but beat predicting no change between like cases. The others' mean misses were: HISS 0.36 eV (17%), r²SCAN 0.39 eV (18%). At the Si and Ge of a channel, its barriers counted from H₂ in the gas were on average 0.33 eV too low (21%), and its energies to free an H atom 0.48 eV too high (18%). Some of the measured barriers count from H₂ dissolved in the oxide, which could move that first error by 0.1 eV (6%) either way. Those are all in Si, SiGe, SiC or SiO₂, and no other material's, passivant's or step's energy was checked. In 162 cases drawn at random, a wider search from another seed found a top over 0.1 eV lower in r²SCAN for 11, by up to 1.05 eV (65% of its barrier). In 124 cases, VASP's r²SCAN barrier on the same structures differed by 0.01 eV on average (0.9%).", "conventions": "The reaction energy is the end's less the start's. Each is this route's own local minimum, with the reactants or the products side by side, and their lowest form can lie well under it. Atoms keep their numbers in the clean stack, but for added ones and the site's own H, which follow those, and z runs across the layers. Each near atom is given in one periodic image, so a bond may cross the cell's edge. An IAO charge is an atom's charge in our DFT code's intrinsic atomic orbitals.", "bonds_in_HSE06": {"broken": ["Si208–O248", "H281–H282"], "formed": ["Si208–H281", "O248–H282"]}, "barrier_eV": {"HSE06": 2.32, "HISS": 2.46, "r²SCAN": 2.32, "r²SCAN+rVV10": 2.31, "RPBE": 2.36}, "reverse_barrier_eV": {"HSE06": 0.94, "HISS": 1.04, "r²SCAN": 0.9, "r²SCAN+rVV10": 0.9, "RPBE": 0.87}, "reaction_energy_eV": {"HSE06": 1.38, "HISS": 1.41, "r²SCAN": 1.42, "r²SCAN+rVV10": 1.41, "RPBE": 1.48}, "eV over the neutral site alone and H₂ in the gas": {"start": {"HSE06": 0.05, "HISS": 0.03, "r²SCAN": -0.01, "r²SCAN+rVV10": -0.11, "RPBE": 0.2}, "top": {"HSE06": 2.37, "HISS": 2.49, "r²SCAN": 2.31, "r²SCAN+rVV10": 2.2, "RPBE": 2.55}, "end": {"HSE06": 1.43, "HISS": 1.44, "r²SCAN": 1.42, "r²SCAN+rVV10": 1.3, "RPBE": 1.68}}, "agreement_of_the_functionals": {"spread_of_the_barrier": "0.15 eV, or 6% of HSE06's barrier", "all_give_the_reaction_energy_one_sign": true}, "paths": {"HSE06": {"distance_along_it_angstrom": [0.0, 0.99, 3.25, 4.92, 6.11, 6.9, 7.9], "uncorrected_energy_eV": [0.0, 0.01, 0.52, 2.32, 1.48, 1.42, 1.38], "lengths_angstrom": {"Si208–O248": [1.63, 1.63, 1.64, 1.89, 2.79, 2.94, 2.44], "Si208–H281": [3.9, 3.71, 2.59, 1.61, 1.47, 1.46, 1.45], "O248–H282": [4.0, 4.0, 2.33, 1.19, 0.97, 0.96, 0.96], "H281–H282": [0.74, 0.74, 0.74, 1.03, 1.39, 1.71, 2.35]}}, "r²SCAN": {"distance_along_it_angstrom": [0.0, 0.97, 2.28, 3.73, 4.97, 6.25, 7.42], "uncorrected_energy_eV": [0.0, 0.01, 0.14, 0.81, 2.32, 1.5, 1.42], "lengths_angstrom": {"Si208–O248": [1.63, 1.63, 1.63, 1.65, 1.91, 2.84, 2.47], "Si208–H281": [3.88, 3.66, 3.15, 2.34, 1.61, 1.47, 1.45], "O248–H282": [3.99, 4.03, 3.04, 2.03, 1.19, 0.97, 0.96], "H281–H282": [0.74, 0.74, 0.74, 0.74, 1.03, 1.4, 2.31]}}}, "hydrogen's_vibrations_in_r²SCAN": {"moving_atoms_with_all_others_held": ["H281", "H282"], "harmonic_modes_per_cm": {"start": [164, 207, 232, 288, 313, 4416], "top": ["1077i", 642, 1133, 1416, 1857, 1987], "end": [456, 772, 862, 1105, 2358, 3597], "H₂ in the gas": [4437]}, "zero_point_energy_to_add_eV": {"barrier": {"H": 0.088, "D": 0.062}, "top_over_H₂_in_the_gas": {"H": 0.16, "D": 0.11}, "reverse_barrier": {"H": -0.131, "D": -0.093}, "reaction_energy": {"H": 0.219, "D": 0.155}}}, "rates": {"about": "Estimates as (kT/h) exp(−barrier/kT), with any zero-point term above, and with no entropy or tunnelling. They are for atoms that already lie as at that end, so the supply of a reactant isn't in them. A barrier under 0.15 eV has none, nor has a path with no top between its ends, or an end that is held or that lies over a dip. The isotope ratio is from the harmonic partition functions of the modes above. An error of 0.1 eV is a factor of 18 at 125 °C, and of 6 at 400 °C.", "forward at 125 °C": {"log10_per_second": {"HSE06": -17.6, "HISS": -19.3, "r²SCAN": -17.6, "r²SCAN+rVV10": -17.4, "RPBE": -18.1}, "spread_in_decades": 1.9, "rate_over_that_with_D_for_every_moving_H": 1.3}, "forward at 400 °C": {"log10_per_second": {"HSE06": -4.9, "HISS": -5.9, "r²SCAN": -4.9, "r²SCAN+rVV10": -4.8, "RPBE": -5.2}, "spread_in_decades": 1.1, "rate_over_that_with_D_for_every_moving_H": 1.6}, "reverse at 125 °C": {"log10_per_second": {"HSE06": 2.7, "HISS": 1.4, "r²SCAN": 3.2, "r²SCAN+rVV10": 3.2, "RPBE": 3.6}, "spread_in_decades": 2.2, "rate_over_that_with_D_for_every_moving_H": 3.6}, "reverse at 400 °C": {"log10_per_second": {"HSE06": 7.1, "HISS": 6.3, "r²SCAN": 7.4, "r²SCAN+rVV10": 7.4, "RPBE": 7.6}, "spread_in_decades": 1.3, "rate_over_that_with_D_for_every_moving_H": 2.4}}, "electrons_in_HSE06": {"gap of 4H-SiC, eV": 3.13, "start": {"iao_charges": {"H281": 0.01, "H282": -0.01, "Si208": 1.8, "O248": -0.9}}, "top": {"iao_charges": {"H281": -0.15, "H282": 0.29, "Si208": 1.65, "O248": -0.84}}, "end": {"iao_charges": {"H281": -0.17, "H282": 0.39, "Si208": 1.52, "O248": -0.81}}}, "ends_in_HSE06": {"start": [{"atom": "H281", "bonds_angstrom": {"H282": 0.743}}, {"atom": "H282", "bonds_angstrom": {"H281": 0.743}}, {"atom": "Si208", "bonds_angstrom": {"O255": 1.623, "O248": 1.629, "O233": 1.632, "O222": 1.645}, "bond_angles_degrees": [99.9, 101.5, 106.8, 114.1, 114.9, 119.8]}, {"atom": "O248", "bonds_angstrom": {"Si208": 1.629, "Si176": 1.651}, "bond_angles_degrees": [134.4]}], "end": [{"atom": "H281", "bonds_angstrom": {"Si208": 1.449}}, {"atom": "H282", "bonds_angstrom": {"O248": 0.96}}, {"atom": "Si208", "bonds_angstrom": {"H281": 1.449, "O233": 1.64, "O255": 1.644, "O222": 1.686}, "bond_angles_degrees": [97.7, 98.1, 106.3, 107.5, 122.8, 125.9]}, {"atom": "O248", "bonds_angstrom": {"H282": 0.96, "Si176": 1.638}, "bond_angles_degrees": [130.1]}]}, "near_atoms_in_HSE06_angstrom": {"start": {"H282": [1.99, 0.8, 2.01], "H281": [2.2, 1.01, 1.33], "O248": [-0.57, -0.41, -0.81], "Si208": [-0.33, -1.71, 0.14], "O273": [0.81, 1.95, -0.67], "O278": [-1.1, 1.3, 1.41], "Si202": [-0.51, 2.3, 0.26], "O255": [-1.63, -1.65, 1.11], "Si176": [-0.85, -0.2, -2.42], "O260": [2.5, -0.93, -0.92], "O222": [1.1, -1.9, 0.93], "O233": [-0.28, -3.02, -0.84], "C162": [0.85, 0.34, -3.03], "O246": [-1.7, 2.76, -0.74], "Si200": [2.52, -2.16, 0.13], "C159": [-2.2, 1.07, -2.89], "C158": [-1.33, -1.88, -3.09], "Si205": [-3.04, -2.42, 0.76], "Si173": [-0.12, -3.13, -2.46], "O241": [-3.12, -2.48, -0.85], "O259": [0.01, 2.08, 3.67], "Si170": [-3.0, -2.45, -2.48], "Si171": [-4.03, 0.52, -2.43], "O280": [-0.43, -5.05, 1.22], "O253": [4.83, -0.14, 2.21], "O272": [2.3, 1.38, 4.61], "O277": [4.57, 2.48, 2.78]}, "top, those over 0.1 Å from the start": {"H282": [0.0, 0.0, 0.0], "H281": [0.51, -0.3, 0.84], "O248": [-0.76, -0.39, -0.83], "Si208": [-0.08, -1.71, 0.34], "O278": [-1.2, 1.4, 1.39], "Si202": [-0.57, 2.41, 0.26], "O255": [-1.48, -1.73, 1.18], "O260": [2.4, -1.05, -0.86], "O222": [1.31, -2.33, 1.08], "O233": [-0.12, -2.88, -0.83], "O246": [-1.74, 2.86, -0.76], "Si200": [2.64, -2.33, 0.15], "Si205": [-2.92, -2.39, 0.77]}, "end, those over 0.1 Å from the start": {"H282": [-1.6, 0.34, -0.23], "H281": [0.53, -0.38, 0.48], "O248": [-1.34, -0.31, -0.89], "Si208": [0.08, -1.75, 0.48], "O278": [-1.15, 1.37, 1.35], "Si202": [-0.52, 2.42, 0.25], "O255": [-1.39, -1.8, 1.21], "Si176": [-0.99, -0.13, -2.48], "O260": [2.51, -1.11, -0.85], "O222": [1.46, -2.44, 1.17], "O233": [-0.03, -2.73, -0.83], "C162": [0.81, 0.32, -2.93], "Si200": [2.74, -2.39, 0.16], "C159": [-2.25, 1.16, -3.0], "Si205": [-2.85, -2.43, 0.78], "Si173": [-0.06, -3.05, -2.43], "O241": [-2.99, -2.58, -0.82], "O259": [0.08, 2.03, 3.57], "O280": [-0.37, -4.95, 1.19]}}, "run_times": ["r²SCAN relaxation in our DFT code (280 atoms): 35 s on 16 vCPUs (AMD EPYC).", "r²SCAN single point with a search for lower states in our DFT code, 4 runs (280 to 282 atoms): 129 to 250 s each on 16 vCPUs (AMD EPYC, AMD EPYC 9755, Intel Xeon).", "sketches of the reaction's routes from a model of springs: 5 s on 2 vCPUs (AMD EPYC).", "searches for saddles and their ends with a learned potential, and not DFT (282 atoms): 30 s on one shared H100.", "r²SCAN single point in our DFT code, 2 runs (282 atoms): 24 to 29 s each on 16 vCPUs (AMD EPYC).", "r²SCAN relaxation of a reaction's end in our DFT code, 6 runs (282 atoms): 80 to 201 s each on 16 vCPUs (AMD EPYC, AMD EPYC 9755, Intel Xeon).", "search of the reaction's routes with the learned potential PET-MAD (282 atoms): 720 s on 16 vCPUs (AMD EPYC).", "r²SCAN elastic band in our DFT code, 2 runs (282 atoms): 1,271 to 2,219 s each on 16 vCPUs (Intel Xeon).", "HSE06 relaxation in our DFT code (280 atoms): 266 s on 16 vCPUs (AMD EPYC).", "HSE06 single point with a search for lower states in our DFT code (280 atoms): 32 s on one H200.", "HSE06 relaxation of a reaction's end in our DFT code, 2 runs (282 atoms): 220 to 337 s each on 16 vCPUs (AMD EPYC).", "HSE06 elastic band in our DFT code (282 atoms): 118 s on one H100.", "HSE06 single point with a search for lower states in our DFT code, 3 runs (282 atoms): 30 s each on one H100.", "HISS single point with a search for lower states in our DFT code, 3 runs (282 atoms): 47 to 59 s each on one H100.", "HISS single point with a search for lower states in our DFT code (280 atoms): 51 s on one H200.", "RPBE single point with a search for lower states in our DFT code, 4 runs (280 to 282 atoms): 58 to 82 s each on 16 vCPUs (AMD EPYC).", "r²SCAN+rVV10 single point with a search for lower states in our DFT code, 4 runs (280 to 282 atoms): 80 to 306 s each on 16 vCPUs (AMD EPYC, Intel Xeon).", "r²SCAN displacements of hydrogen in our DFT code, 3 runs (282 atoms): 247 to 717 s each on 16 vCPUs (AMD EPYC, AMD EPYC 9755, Intel Xeon)."]}